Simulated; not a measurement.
{"formula": "LiNiPO4", "space_group": "Cmcm", "property": "electric field gradients and quadrupole couplings", "method": {"name": "r²SCAN+U (U = 2.4 eV on Ni)", "program": "our DFT code", "known_error": "In our tests on 74 crystals, none a known magnet or with a U, 83 quadrupole couplings lay typically 10% from the measured ones, but small ones can be far off, and in four salts with nearly degenerate d orbitals Fe's Mössbauer splittings were mostly 1.6 to 3 times too large."}, "notes": ["The gradients are for atoms at rest. Vzz is the tensor's principal value of largest size. A coupling is the size of eQVzz/h, for the isotope's tabulated quadrupole moment Q (Stone, IAEA, INDC(NDS)-0833, 2021). A site's number counts its element's sites in the structure's order.", "The gradient at Ni is less sure than the known error says. In our repeats of gradients over 0.3 × 10²¹ V/m² that passed our other checks, our DFT code's and VASP's sizes differed by over a quarter at 17 of 48 sites of Ni and 12 of 44 of Ir, against 4% of all others.", "The gradients are those of the magnetic state, whose order, uneven filling of the orbitals or slight distortion can give a site a gradient or an asymmetry that the structure's symmetry forbids. Where it makes a site's atoms differ, the largest is given. An NQR line leaves out the hyperfine field of that order, which would split it.", "The remaining notes are on the crystal's structure and ground state.", "The measured crystal that matches it was made under high pressure, and may be only metastable at normal pressure.", "In our tests on oxides of divalent Mn or Ni, the gap in r²SCAN with a U was mostly too narrow, by up to 1.8 eV.", "r²SCAN+U can choose the wrong magnetic order, or give one to a crystal that really has none."], "caution": "Some of these results are doubtful; see the notes after them.", "values": {"sites": {"Li": {"Vzz_1e21_V_per_m2": -0.24, "asymmetry": 0.04, "Vzz_axis": "along c", "isotope": "7Li", "quadrupole_coupling_size_MHz": 0.233, "highest_NQR_line_MHz": 0.117}, "Ni": {"Vzz_1e21_V_per_m2": -4.01, "asymmetry": 0.1, "isotope": "61Ni", "quadrupole_coupling_size_MHz": 15.7, "highest_NQR_line_MHz": 7.87}, "P": {"Vzz_1e21_V_per_m2": -1.41, "asymmetry": 0.92}, "O1": {"Vzz_1e21_V_per_m2": 9.6, "asymmetry": 0.5, "isotope": "17O", "quadrupole_coupling_size_MHz": 5.95, "highest_NQR_line_MHz": 1.71}, "O2": {"Vzz_1e21_V_per_m2": 9.24, "asymmetry": 0.34, "isotope": "17O", "quadrupole_coupling_size_MHz": 5.72, "highest_NQR_line_MHz": 1.68}}}, "structure": {"cell": {"a": 5.376, "b": 8.143, "c": 6.11}, "sites": [["Li", "4c", 0, 0.3295, 0.25], ["Ni", "4a", 0, 0, 0], ["P", "4c", 0, 0.6491, 0.25], ["O", "8f", 0, 0.2462, 0.5443], ["O", "8g", 0.2308, 0.531, 0.25]], "relaxed_in": "r²SCAN+U (U = 2.4 eV on Ni)", "starting_structure": "a measured one from the Crystallography Open Database"}, "ground_state": {"method": "r²SCAN+U", "program": "our DFT code", "energy_above_hull_meV_per_atom": 0, "magnetic_order": "antiferromagnetic"}, "notes_on_the_results": {"notes": ["Where the asymmetry is near 1, Vzz's sign and axis say little."]}, "run_times": {"this_property": ["Our DFT code, r²SCAN+U single point with electric field gradients (28 atoms, 144 k-points, spin-polarised): 20 s on 16 vCPUs (AMD EPYC)."]}}